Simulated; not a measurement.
{"formula": "AgMgAsO4", "space_group": "I-4", "property": "point defect", "of": {"defect": "Ag vacancy"}, "method": {"name": "HSE06 supercell at one k-point, with the atoms held where r²SCAN left them after a search in PBEsol, and corrected for its size", "program": "VASP 6.6.1, with our DFT code for the band gap and the permittivities, and pydefect 0.10.1 for the correction", "known_error": "This sort of defect wasn't checked systematically, but donors' levels deeper than 0.1 eV were 0.3 eV from measured ones on average, and anion vacancies' 0.5 eV; it binds localised holes less deeply than our study in r²SCAN, by up to 2 eV in the widest gaps."}, "notes": ["Charges from +1 to −1 were calculated, in a supercell of 56 atoms whose images lie 10.5 Å apart. There, at one mean-value k-point, away from Γ, VASP relaxed eight defect structures with PBEsol, and then, with r²SCAN, the best at each charge that the defect held. A relaxation stops, often at its first step in the second functional, once it is predicted to gain under 4 meV more in the first or 8 meV in the second, and that gain is counted. One that runs out of steps may have up to 50 meV left. The size correction (after Kumagai and Oba) uses a static permittivity of 5.5 to 7.8 by axis.", "The remaining notes are on the crystal's structure and ground state.", "r²SCAN puts Cu's and Ag's filled d levels too high, so such a compound's gap is typically 0.8 to 1.5 eV too narrow, and can close."], "caution": "Some of these results are doubtful; see the notes after them.", "structure": {"cell": {"a": 5.25, "c": 7.857}, "sites": [["Ag", "2a", 0, 0, 0], ["Mg", "2b", 0, 0, 0.5], ["As", "2c", 0, 0.5, 0.25], ["O", "8g", 0.1494, 0.2806, 0.3713]], "relaxed_in": "r²SCAN", "starting_structure": "a calculated one from the Alexandria database"}, "values": {"host_band_gap_eV": 3.52, "stable_charges": [0, -1], "further_charges_may_be_stable": true, "transition_levels": [{"charges": "0/-1", "above_valence_band_eV": 0.78, "below_conduction_band_eV": 2.73}]}, "ground_state": {"method": "r²SCAN", "program": "our DFT code", "energy_above_hull_meV_per_atom": 55, "magnetic_order": "none"}, "notes_on_the_results": {"notes": ["VASP then ran HSE06 on two of the defect's structures and on the perfect cell, with the atoms held. Those are the states that were stable in r²SCAN or might become so, and the hybrid hasn't tested any other charge. The valence-band top is the perfect cell's highest level, moved by r²SCAN's step from its k-point to the true top, and the gap of 3.5 eV is HSE06's by our DFT code.", "As the Fermi level rises through the gap, the defect's charge goes from 0 to −1. (0/−1) lies 0.78 eV above the valence-band top and 2.73 eV below the conduction-band bottom. No positive state was found to be stable in the gap (but no starting structure put a second hole into the first one's distortion).", "Counting from the valence-band top, the study from r²SCAN's energies, in the same gap, has (0/−1) at 1.75 eV. That study's energy at a charge of 0 isn't plain r²SCAN's, whose self-interaction tends to spread a carrier. The trapped hole's energy is taken from its orbital, as calculated in the same structure without that carrier.", "At a charge of −1, its 4 nearest O (at first 2.40 Å away) move about 0.1 Å outwards. At a charge of 0, with one unpaired electron and 51% of the atoms' spin on one Ag, its 4 nearest O (at first 2.40 Å away) move by up to 0.6 Å outwards.", "With self-interaction taken out, the study in r²SCAN traps a hole 1.75 eV from the valence-band top, at a charge of 0. Methods can differ by half an eV or more on such a carrier, even on one structure.", "At a charge of −1 at least one starting structure didn't settle, or rearranged the whole cell, and is left out.", "HSE06 often makes so wide a gap too narrow, by a few tenths of an eV or, in the widest, by over 2 eV, so levels may lie further from one edge or both than is given, and one just inside the true gap may be missed."]}, "run_times": {"this_property": ["Our DFT code, r²SCAN single point (7 atoms, 72 k-points): 6 s on 4 vCPUs (AMD EPYC).", "Our DFT code, HSE06 single point with band energies (7 atoms, 5×5×5 k-mesh, bands at 1 k-point): 24 s on 16 vCPUs (AMD EPYC).", "Our DFT code, r²SCAN single point with band energies (7 atoms, 6×6×6 k-mesh, bands at 4 k-points): 8 s on 4 vCPUs (AMD EPYC).", "Our DFT code, r²SCAN DFPT Γ-point phonons, permittivity and Born charges with their ground state (7 atoms, 5×5×5 k-mesh, further k-points of its own for the field's response): 15 s on 16 vCPUs (AMD EPYC).", "pydefect, finite-size charge corrections, 12 runs: 2 to 3 s each on 4 vCPUs, summing to 25 s.", "Its runs, timed or not, include those on the perfect crystal, and the semilocal search for the defect's structures."]}}